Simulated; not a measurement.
{"formula": "C24H18Cl2N2PdS2", "space_group": "P-1", "property": "effective masses", "method": {"name": "r²SCAN+rVV10 without spin–orbit coupling or phonons, as the bare bands' conductivity masses, averaged over each edge's carriers at 300 K", "program": "The DFT code and BoltzTraP2 26.3.1"}, "notes": ["A carrier's mass is the harmonic mean over directions.", "The distance to the next band is the least at one k-point, among the states within 0.1 eV of the edge.", "A density-of-states mass gives the effective density of states at 300 K, and can lie under the conductivity mass where a band isn't parabolic.", "Coordinates of k are in the reciprocal axes of the conventional cell."], "caution": "The crystal's structure or ground state is in some doubt; see the notes after the results.", "structure": {"cell": {"a": 7.416, "b": 8.875, "c": 8.757, "alpha": 70.45, "beta": 80.53, "gamma": 87.2}, "sites": [["N", "2i", 0.1652, 0.5934, 0.883], ["H", "2i", 0.1308, 0.4875, 0.8734], ["H", "2i", 0.0944, 0.5874, 0.6018], ["H", "2i", 0.1311, 0.8117, 0.3412], ["H", "2i", 0.2221, 0.3259, 0.1115], ["H", "2i", 0.2508, 0.0743, 0.3251], ["H", "2i", 0.3205, 0.1115, 0.5797], ["H", "2i", 0.3907, 0.2971, 0.3419], ["H", "2i", 0.4819, 0.8031, 0.1711], ["H", "2i", 0.4717, 0.4646, 0.6323], ["Pd", "1a", 0, 0, 0], ["C", "2i", 0.1441, 0.7027, 0.5957], ["C", "2i", 0.1672, 0.8289, 0.4492], ["C", "2i", 0.1849, 0.7215, 0.739], ["C", "2i", 0.2337, 0.9762, 0.4405], ["C", "2i", 0.2473, 0.8717, 0.7297], ["C", "2i", 0.2535, 0.5803, 0.0135], ["C", "2i", 0.2733, 0.9974, 0.5811], ["C", "2i", 0.2765, 0.4297, 0.128], ["C", "2i", 0.3249, 0.7144, 0.0342], ["C", "2i", 0.3711, 0.4148, 0.256], ["C", "2i", 0.4235, 0.698, 0.1608], ["C", "2i", 0.4476, 0.548, 0.2718], ["S", "2i", 0.2847, 0.9089, 0.9077], ["Cl", "2i", 0.1094, 0.2506, 0.8231]], "relaxed_in": "r²SCAN+rVV10", "starting_structure": "a measured one from the Crystallography Open Database"}, "values": {"electron_mass_mₑ": 9.4, "electron_masses_by_direction_mₑ": {"at 8° from [1−1−1]": 6.1, "at 15° from [01−1]": 7.5, "at 17° from [101]": 41}, "electron_density_of_states_mass_mₑ": 6.3, "effective_density_of_conduction_states_at_300_K_per_cm3": 4e+20, "conduction_bottom_at": "zone-boundary point k = (0.5, 0.5, 0.5)", "distance_to_the_next_conduction_band_eV": 1.38, "hole_mass_mₑ": 4.5, "hole_masses_by_direction_mₑ": {"at 4° from [1−10]": 1.9, "at 17° from [110]": 14, "at 11° from the normal to the ab plane": 20}, "hole_density_of_states_mass_mₑ": 7.1, "effective_density_of_valence_states_at_300_K_per_cm3": 4.7e+20, "valence_top_at": "near k = (0.11, 0.08, 0.36)", "distance_to_the_next_valence_band_eV": 0.22}, "ground_state": {"method": "r²SCAN+rVV10", "program": "dft", "energy_above_hull_meV_per_atom": 216, "magnetic_order": "none"}, "notes_on_the_results": {"notes": ["The remaining notes are on the crystal's structure and ground state.", "In our tests on crystals of molecules, so narrow a gap in r²SCAN+rVV10 was typically 25 to 40% narrower than HSE06's."], "on_the_method": {"known_error": "We have no test on crystals of molecules or on bands as narrow as its electrons' and holes', whose masses depend strongly on the functional, and whose real carriers often hop as small polarons."}}, "run_times": {"this_property": ["r²SCAN+rVV10 single point with band energies, 6 runs (49 atoms, 18 k-points): from 6 s (bands at 1 k-point) to 40 s (bands at 270 k-points) on 16 vCPUs, summing to 2.5 min.", "BoltzTraP2, band interpolation and Boltzmann transport (49 atoms, 3 bands, 576 irreducible k-points): 4 s on 4 vCPUs (AMD EPYC).", "Together these used 41 vCPU-minutes."]}}